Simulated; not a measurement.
{"material": "KSbO₃/YAl₀.₅Sc₀.₅O₃ on NdGaO₃(001)", "family": "junctions of perovskite oxides", "design": {"substrate": "NdGaO3", "face": "001", "first": "KSbO3", "second": "YAl0.5Sc0.5O3"}, "method": "PAW at 520 eV. Each layer is relaxed in r²SCAN as a strained bulk crystal. Its band edges are those of a dielectric-dependent hybrid, which is PBE0 with its share of exact exchange set once to the inverse of the layer's electronic permittivity in r²SCAN. r²SCAN adds the shifts from a finer k-mesh and from spin–orbit coupling. The potentials at the atoms of an r²SCAN superlattice line up the two layers, whose middles are held while the interfaces relax, and the barriers are the mean of its two interfaces'.", "check_against_measurements": {"summary": "The barrier for holes was compared with five measured junctions (Schafranek et al., 2011; Treske et al., 2015; Baniecki et al., 2017; Kim et al., 2019; Hoffmann et al., 2026), which are too few for a verdict. Two of the five are photoemission values that their authors think 0.3 and 0.4 eV too small, and two more junctions were left out since laboratories disagree. Its mean error was 0.58 eV in a value, more than the measured values' mean size of 0.34 eV, and 0.43 eV in a change between two junctions, which beats predicting no change (0.73 eV) only through one of the five. Two barriers calculated as 1.1 eV were measured as 0.16 and 0.30 eV, and one calculated as −0.54 eV as 0.15 eV. HSE06, which hadn't been chosen beforehand, did better on the same five, with 0.37 eV in a value and 0.16 eV in a change. The barrier for electrons did worse than predicting no change, with a mean error of 1.2 eV on six junctions, whose values were derived from valence offsets and gaps, or from tunnelling fits that their authors call underestimates (Kim et al., 2017 and 2019; Cho et al., 2021). Alloys and the gaps are unchecked.", "properties": {"barrier for holes": {"bar": "missed, with too few cases, an error in a change of 0.43 eV, against a bar of 0.35 and 0.73 for predicting no change, and an error in a value of 0.58 eV, against a bar of 0.17", "least_change_taken_as_resolved": "0.75 eV"}}, "failed": {"barrier for electrons": "an error in a change of 0.83 eV, against a bar of 0.13 and 0.27 for predicting no change"}}, "no_result": "The superlattice has next to no gap in r²SCAN, so electrons cross between its layers, and its potential doesn't give the offsets.", "run_times": ["r²SCAN relaxation of a strained layer in the DFT code, 4 runs (20 atoms): 29 to 76 s each on 16 vCPUs (AMD EPYC, Intel Xeon).", "r²SCAN bands and permittivity of a strained layer in the DFT code, 2 runs (20 atoms): 91 to 119 s each on 16 vCPUs (Intel Xeon).", "r²SCAN, HSE06, dielectric-dependent hybrid and spin–orbit levels of a strained layer in the DFT code, 2 runs (20 atoms): 132 to 219 s each on 16 vCPUs (AMD EPYC, Intel Xeon).", "r²SCAN relaxation of the superlattice (120 atoms): 462 s on 16 vCPUs (Intel Xeon)."]}